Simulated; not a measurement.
{"formula": "LaYTe3", "space_group": "Pnma", "property": "refractive index and optical absorption", "method": {"name": "r²SCAN with spin–orbit coupling, by independent particles, with the shift that would give HSE06's gap without the coupling, and without excitons, local fields or phonons", "program": "dft", "known_error": "In our tests it missed 15 measured gaps of compounds of Tl, Pb or Bi by 0.4 eV on average, mostly too low, and eight refractive indices were 4% too high."}, "notes": ["Each transition is smeared by 0.1 eV, which limits how well an onset is placed.", "r²SCAN misplaces the f levels of La, so the transitions from or to them are unreliable.", "The remaining notes are on the crystal's structure and ground state.", "The ground state's band edges weren't searched for again with spin–orbit coupling, so its gap with that may be too wide. The ground state's two gaps alone don't show whether spin–orbit coupling has inverted the bands.", "With spin–orbit coupling a gap in r²SCAN+rVV10 is usually too narrow, unless the bands are inverted, so it needn't be nearer the real one than the gap without."], "caution": "Some of these results are doubtful; see the notes after them.", "values": {"refractive_index_at_long_wavelengths": 3.21, "electronic_permittivity": 10.3, "refractive_index_at_589_nm": 3.71, "refractive_index_at_589_nm_by_polarisation": {"along a": 3.7, "along b": 3.79, "along c": 3.64}, "birefringence_at_long_wavelengths": 0.055, "birefringence_at_589_nm": 0.146, "abbe_number": null, "onset_of_direct_absorption_at_1_per_μm_eV": 1.04, "onset_above_band_gap_eV": 0.59, "onset_of_direct_absorption_at_10_per_μm_eV": 2.0, "direct_absorption_at_589_nm_per_μm": 11, "efficiency_of_an_ideal_solar_cell_0.5_μm_thick_by_direct_absorption_percent": 7.8}, "structure": {"cell": {"a": 8.329, "b": 4.468, "c": 17.346}, "sites": [["La", "4c", 0.1356, 0.25, 0.1998], ["Y", "4c", 0.2711, 0.25, 0.9575], ["Te", "4c", 0.0066, 0.25, 0.3947], ["Te", "4c", 0.1555, 0.25, 0.7848], ["Te", "4c", 0.378, 0.25, 0.5614]], "relaxed_in": "r²SCAN+rVV10", "starting_structure": "a calculated one from the Alexandria database"}, "ground_state": {"method": "r²SCAN+rVV10", "program": "dft", "energy_above_hull_meV_per_atom": 12, "magnetic_order": "none"}, "notes_on_the_results": {"notes": ["Every transition is moved up by 0.20 eV, which without the coupling would make the least direct gap 0.69 eV, as in HSE06. The coupling narrows r²SCAN's least direct gap by 0.25 eV, to 0.24 eV, which the shift makes 0.45 eV. It narrows r²SCAN's band gap by 0.16 eV, and the same change turns the 0.61 eV in HSE06 into 0.45 eV.", "Direct absorption that is under 1 per μm, but can still matter in a thick piece, begins at the least direct gap of 0.45 eV.", "Some polarisation reaches 1 per μm at 0.97 eV, and at 1.24 eV all of them do, a spread of 0.27 eV. By axis, it is first reached at 1.04 eV along a, 1.24 eV along b and 0.97 eV along c. In between, the strongest absorption falls back to 1.7 per μm, at 1.24 eV.", "Up to 7 eV, the mean ε₂, smoothed by 0.1 eV, has a peak of 13 at 4.5 eV.", "Light of 589 nm lies above the direct gap, so the index there is the real part of a complex one, which we haven't tested and which can change fast with the wavelength. The mean index rises by 0.1094 from 656 to 486 nm, for an Abbe number of 24.8, which doesn't count, since the crystal absorbs at or near those wavelengths.", "Sunlight (AM1.5G) offers 66.8 mA/cm² above the band gap of 0.45 eV, of which a film 500 nm thick on a mirror, with no reflection at its front, absorbs 45.7. With only the radiative loss of a perfect absorber with that gap, a film's efficiency would be 7.8%.", "Without the coupling, by the same functional and shift, absorption would reach 1 per μm at 1.15 eV, which is 0.54 eV above its band gap of 0.61 eV; the spread between polarisations would be 0.41 eV; at 589 nm the absorption would be 10 per μm and the index 3.72; a film's efficiency would be 12.4%.", "The onsets share the error of HSE06's gap. In our tests on 27 semiconductors to which it gave under 1 eV, HSE06 missed the measured gap by 0.2 eV on average.", "The remaining notes are on the crystal's structure and ground state.", "Another structure of this formula, one from Alexandria in space group Cmcm, lies 7 meV per atom below the crystal.", "In r²SCAN+rVV10, a gap as narrow as this crystal's is often half the real one, or less."]}, "run_times": {"this_property": ["r²SCAN single point (20 atoms, 16 k-points): 18 s on 4 vCPUs (AMD EPYC).", "r²SCAN single point (20 atoms, 72 k-points): 15 s on 16 vCPUs (AMD EPYC).", "r²SCAN single point with band energies, 2 runs (20 atoms, 36 k-points): 11 s (bands at 15 k-points) and 25 s (bands at 67 k-points) on 16 vCPUs (AMD EPYC).", "r²SCAN single point with band energies (20 atoms, 36 k-points, bands at 7 k-points): 32 s on 4 vCPUs (AMD EPYC).", "HSE06 single point with band energies (20 atoms, 20 k-points, bands at 3 k-points): 36 s on 32 vCPUs (AMD EPYC).", "r²SCAN+SOC single point with band energies (20 atoms, 24 k-points, with a search for the band edges over many further k-points): 43 s on 16 vCPUs (AMD EPYC).", "r²SCAN+SOC ground state and band symmetries (20 atoms, 48 k-points): 10 min on 16 vCPUs (AMD EPYC).", "r²SCAN+SOC single point with independent-particle optics (20 atoms, 64 k-points, 512-point k-mesh for the optics, 640 bands): 14 min on 16 vCPUs (AMD EPYC).", "r²SCAN single point with independent-particle optics (20 atoms, 64 k-points, 512-point k-mesh for the optics, 320 bands): 1.9 min on 16 vCPUs (AMD EPYC).", "r²SCAN single point with independent-particle optics (20 atoms, 48 k-points, 12-point k-mesh for the optics, 320 bands, k·p interpolation between the k-points): 3.9 min on 4 vCPUs (AMD EPYC).", "Together these used 8.2 vCPU-hours."]}}